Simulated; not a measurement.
{"material": "amorphous SiO₂/largely crystalline HfO₂ with an oxide layer of 75% V and 25% W", "family": "dipole layers between amorphous silica and largely crystalline hafnia", "design": {"dopant": "W", "codopant": "V", "share": 75}, "added_cations_1e14_per_cm2": {"V": 5.44, "W": 1.81}, "method": "Learned potentials made this structure. NEP89 quenched the two films, and PET-MAD relaxed them, and then, with every mass set to 25 u, melted the middle of the stack at 5000 K, held it at 3200 K for 4.5 ps, cooled it to 1400 K in 9 ps and then to 100 K, and relaxed it. r²SCAN at 500 eV (PAW, Γ point, dipole correction) then relaxed it for up to 12 steps, towards 0.12 eV/Å. Atoms tagged 0 stayed where the potentials put them, and those tagged 2 moved as one body. The undoped stacks' and crystalline oxides' values were calculated beforehand in the DFT code, with the same PAW files. A threshold shift is the vacuum step of a blank, which is the same stack with a layer of HfO₂, less this stack's.", "check_against_measurements": "This method missed its check: for six elements, differences between mean shifts were 0.32 V off, where 0.25 was allowed and predicting no change gives 0.44. That supports a large change's direction, and not its size. The other quantities are unchecked. No measured shift was compared for V. No measured shift was compared for W.", "limits": "There is no silicon channel, gate metal or fixed charge, and the layer was put at the interface by hand. The potentials have no explicit long-range electrostatics. PET-MAD's energies favour large dipoles more than r²SCAN's do, so it probably exaggerates differences between layers. The slab's free faces can set its gap. The melt's height is fixed by an assumed volume for each oxide, which the added thickness mostly repeats.", "note": "This is one small glass. Its step scatters from glass to glass by 0.6 to 1.2 V, depending on the layer, so only the mean of many is a prediction. A state's shares are as the DFT code divides it among the atoms, and another division would give other shares.", "zero_of_the_shifts": "The blank only adds HfO₂ to HfO₂, which should shift nothing, yet its vacuum step lies 0.26 ± 0.05 V from that of the stack with no layer, for an unknown cause. So the zero of these shifts is unsure by about that much, and those from the blank were mostly more negative than the measured ones. This layer's mean shift is negative from the blank and positive from the stack with no layer, so the calculation doesn't show which way it moves a threshold.", "threshold_shift_of_all_cells_V": {"mean": -0.19, "standard_error": 0.072, "cells": 119, "mean_from_the_stack_with_no_layer": 0.081}, "left_out_of_the_mean_because": "the gap was under 0.2 eV", "r2SCAN": {"vacuum_step_hafnia_less_silica_eV": -1.606, "slab_gap_eV": 0.061, "highest_filled_state_shares": {"O": 0.9, "Si": 0.05, "Hf": 0.0, "V": 0.05, "W": 0.0}, "lowest_empty_state_shares": {"O": 0.3, "Si": 0.01, "Hf": 0.0, "V": 0.68, "W": 0.01}, "threshold_shift_V": 0.515, "largest_force_left_eV_per_angstrom": 0.119, "dopants": {"V": {"effective_coordination_number": 3.77, "oxygen_bond_angstrom": 1.719, "share_of_its_oxygens_on_Si": 0.23, "share_of_its_oxygens_on_Hf": 0.5}, "W": {"effective_coordination_number": 4.09, "oxygen_bond_angstrom": 1.825, "share_of_its_oxygens_on_Si": 0.0, "share_of_its_oxygens_on_Hf": 0.67}}, "Si_O_Si_bridges": 44, "oxygens_on_one_Si": 8, "O_O_bonds": 0}, "structure_from_the_learned_potentials": {"cell_angstrom": [10.5, 10.5, 30.0], "elements": "O O O Si O O Si Si O O O O O O Si O O Si Si O O O Si O O Si Si Si Si O O O Si Si O O O O O O O O O Si O Si O O O O O O Si Si Si O Si O Si O Si O O Si O Si Si O O O O O O O Hf Hf O O O Hf O O O Hf O Hf Hf O O O O Hf O Hf O O Hf O Hf O Hf O O Hf O Hf O O O O O O Hf O O O O Hf Hf Hf O O O O O Hf O Hf O O O Hf Hf Hf O O Hf O Hf O O O O O V O O O O O O O O O O O O W O O O V V O O O W V O O O V V", "tags": "01010100010011000111100111110000001010000111001100110011100000001111001121211112211112222111111121111222212212222111221122211112121121122122112111111111111111111111111111111", "positions_angstrom": [[1.491, 1.993, 8.693], [2.172, 3.974, 10.172], [9.067, 2.102, 5.187], [4.328, 9.038, 11.837], [9.126, 8.83, 7.344], [2.611, 5.476, 12.154], [10.117, 4.784, 8.068], [3.852, 3.66, 6.356], [1.049, 8.034, 7.411], [4.629, 8.626, 10.289], [8.272, 7.332, 5.344], [5.706, 0.946, 7.914], [7.484, 2.467, 9.248], [0.334, 10.105, 8.971], [5.2, 6.271, 6.97], [8.322, 10.027, 5.149], [3.523, 3.583, 7.916], [0.639, 1.018, 9.674], [2.123, 3.972, 11.788], [0.592, 3.705, 12.352], [7.815, 9.686, 13.935], [2.605, 4.09, 5.443], [10.39, 8.672, 8.347], [9.846, 1.849, 10.162], [8.604, 6.473, 11.57], [8.783, 3.061, 9.962], [6.442, 8.804, 14.203], [7.991, 5.111, 12.212], [1.323, 4.971, 5.818], [8.034, 4.657, 5.541], [4.728, 7.453, 5.964], [4.507, 6.543, 8.418], [7.152, 0.854, 8.665], [3.943, 8.838, 6.26], [2.523, 7.217, 9.941], [4.949, 4.838, 6.266], [9.706, 4.418, 9.579], [9.481, 3.463, 7.364], [6.614, 1.457, 5.468], [8.233, 0.871, 7.446], [0.058, 4.29, 5.078], [7.325, 10.304, 9.806], [7.528, 2.656, 18.672], [3.802, 7.847, 9.102], [1.112, 4.947, 7.446], [1.286, 8.006, 5.799], [4.697, 5.368, 15.439], [3.738, 1.881, 9.99], [4.82, 10.1, 5.834], [6.773, 6.34, 7.231], [6.481, 5.249, 12.763], [9.961, 7.712, 9.589], [9.26, 3.594, 5.747], [5.319, 1.043, 6.324], [2.775, 2.879, 9.125], [3.103, 8.076, 12.337], [3.08, 1.317, 11.367], [9.29, 6.03, 7.429], [9.034, 8.709, 5.72], [0.013, 8.662, 5.07], [8.076, 6.075, 6.348], [2.578, 8.879, 5.41], [1.52, 6.485, 5.321], [8.101, 0.973, 5.823], [5.563, 8.789, 12.862], [2.24, 6.956, 11.538], [9.754, 7.573, 11.173], [0.655, 7.118, 11.835], [3.565, 8.89, 7.839], [4.25, 2.17, 5.927], [1.575, 0.766, 11.009], [8.269, 3.716, 11.409], [6.944, 5.426, 24.223], [10.009, 3.886, 19.859], [4.232, 5.663, 24.323], [6.736, 7.238, 18.559], [5.353, 5.492, 18.387], [1.011, 10.084, 20.911], [0.045, 10.267, 14.049], [4.348, 1.76, 24.362], [8.256, 0.311, 24.365], [9.694, 0.568, 19.528], [7.507, 3.732, 21.074], [9.603, 9.13, 20.594], [7.335, 4.051, 16.12], [7.013, 7.353, 23.537], [1.45, 3.619, 22.754], [5.31, 7.376, 24.756], [0.03, 3.543, 24.342], [2.97, 9.097, 19.241], [9.017, 1.451, 12.718], [6.148, 3.979, 19.423], [4.297, 2.989, 18.542], [1.414, 0.305, 19.061], [8.404, 1.348, 21.994], [0.315, 8.604, 18.677], [9.606, 9.133, 24.158], [0.1, 7.42, 21.082], [1.833, 7.269, 19.665], [7.703, 1.189, 16.441], [8.956, 2.248, 20.305], [8.072, 8.111, 24.93], [8.359, 6.236, 22.392], [9.222, 5.162, 23.917], [5.739, 2.009, 22.93], [3.77, 5.804, 17.198], [2.762, 2.169, 23.281], [4.942, 5.45, 22.508], [7.563, 5.504, 19.354], [2.378, 5.075, 23.76], [3.027, 0.052, 24.522], [8.531, 9.066, 22.448], [6.434, 3.931, 22.775], [5.538, 8.024, 19.852], [3.248, 1.035, 20.345], [2.28, 3.622, 20.857], [10.305, 6.822, 24.403], [4.221, 8.989, 23.992], [6.467, 5.413, 14.754], [4.715, 9.622, 20.628], [4.679, 3.71, 24.837], [5.54, 0.07, 24.483], [8.067, 3.35, 23.821], [6.224, 0.28, 20.884], [5.729, 9.672, 15.422], [9.221, 5.847, 20.564], [2.468, 7.41, 17.373], [9.433, 1.854, 23.7], [7.5, 9.089, 17.481], [0.254, 0.405, 24.31], [3.453, 9.651, 22.207], [3.692, 9.033, 17.282], [6.876, 0.17, 22.857], [0.88, 4.304, 18.221], [2.578, 6.921, 21.381], [2.925, 7.403, 24.218], [1.735, 0.273, 22.789], [5.392, 10.387, 18.002], [1.342, 6.88, 23.011], [5.846, 8.824, 22.589], [0.343, 1.949, 22.136], [0.042, 5.108, 22.257], [0.884, 8.849, 23.126], [4.56, 2.182, 15.962], [9.179, 10.267, 13.046], [0.454, 5.686, 16.589], [2.511, 4.006, 16.737], [3.93, 0.11, 12.004], [1.927, 1.47, 15.463], [10.159, 2.708, 14.682], [9.412, 9.069, 11.8], [5.061, 7.596, 17.155], [8.739, 4.642, 13.634], [6.846, 7.334, 14.707], [1.613, 2.353, 18.561], [8.595, 6.926, 17.165], [0.111, 8.453, 15.913], [3.023, 2.189, 16.714], [9.711, 3.157, 17.22], [3.037, 0.54, 17.645], [0.076, 6.139, 18.951], [1.038, 10.202, 15.605], [9.703, 3.125, 13.246], [4.932, 3.348, 20.918], [2.534, 9.433, 15.593], [2.482, 5.423, 18.862], [10.314, 7.254, 17.215], [6.606, 10.302, 16.868], [2.953, 2.662, 12.325], [8.352, 7.791, 19.844], [0.503, 0.147, 17.1], [3.515, 2.721, 20.115], [8.123, 2.811, 16.977]]}, "structure_after_r2SCAN": {"cell_angstrom": [10.5, 10.5, 30.0], "elements": "O O O Si O O Si Si O O O O O O Si O O Si Si O O O Si O O Si Si Si Si O O O Si Si O O O O O O O O O Si O Si O O O O O O Si Si Si O Si O Si O Si O O Si O Si Si O O O O O O O Hf Hf O O O Hf O O O Hf O Hf Hf O O O O Hf O Hf O O Hf O Hf O Hf O O Hf O Hf O O O O O O Hf O O O O Hf Hf Hf O O O O O Hf O Hf O O O Hf Hf Hf O O Hf O Hf O O O O O V O O O O O O O O O O O O W O O O V V O O O W V O O O V V", "tags": "01010100010011000111100111110000001010000111001100110011100000001111001121211112211112222111111121111222212212222111221122211112121121122122112111111111111111111111111111111", "positions_angstrom": [[1.491, 1.993, 8.693], [2.213, 3.982, 10.159], [9.067, 2.102, 5.187], [4.401, 9.053, 11.806], [9.126, 8.83, 7.344], [2.673, 5.486, 12.144], [10.117, 4.784, 8.068], [3.852, 3.66, 6.356], [1.049, 8.034, 7.411], [4.676, 8.633, 10.261], [8.272, 7.332, 5.344], [5.706, 0.946, 7.914], [7.49, 2.466, 9.255], [0.355, 10.092, 8.984], [5.2, 6.271, 6.97], [8.322, 10.027, 5.149], [3.523, 3.583, 7.916], [0.653, 1.012, 9.674], [2.177, 3.987, 11.769], [0.629, 3.752, 12.293], [7.942, 9.701, 13.889], [2.605, 4.09, 5.443], [10.39, 8.672, 8.347], [9.856, 1.832, 10.159], [8.693, 6.485, 11.576], [8.803, 3.047, 9.95], [6.556, 8.819, 14.127], [8.061, 5.119, 12.175], [1.323, 4.971, 5.818], [8.034, 4.657, 5.541], [4.728, 7.453, 5.964], [4.507, 6.543, 8.418], [7.152, 0.854, 8.665], [3.943, 8.838, 6.26], [2.555, 7.244, 9.952], [4.949, 4.838, 6.266], [9.721, 4.409, 9.575], [9.481, 3.463, 7.364], [6.614, 1.457, 5.468], [8.233, 0.871, 7.446], [0.058, 4.29, 5.078], [7.315, 10.311, 9.805], [7.713, 2.638, 18.566], [3.824, 7.856, 9.095], [1.112, 4.947, 7.446], [1.286, 8.006, 5.799], [4.852, 5.35, 15.335], [3.749, 1.873, 9.974], [4.82, 10.1, 5.834], [6.773, 6.34, 7.231], [6.549, 5.27, 12.708], [10.006, 7.687, 9.582], [9.26, 3.594, 5.747], [5.319, 1.043, 6.324], [2.783, 2.871, 9.116], [3.202, 8.074, 12.339], [3.106, 1.319, 11.359], [9.29, 6.03, 7.429], [9.034, 8.709, 5.72], [0.013, 8.662, 5.07], [8.076, 6.075, 6.348], [2.578, 8.879, 5.41], [1.52, 6.485, 5.321], [8.101, 0.973, 5.823], [5.668, 8.824, 12.797], [2.308, 6.974, 11.547], [9.832, 7.584, 11.168], [0.728, 7.157, 11.853], [3.565, 8.89, 7.839], [4.25, 2.17, 5.927], [1.593, 0.772, 11.009], [8.325, 3.707, 11.41], [7.09, 5.448, 24.088], [10.179, 3.915, 19.734], [4.378, 5.686, 24.188], [6.903, 7.24, 18.413], [5.531, 5.497, 18.24], [1.176, 10.097, 20.778], [0.162, 10.323, 13.97], [4.495, 1.783, 24.228], [8.402, 0.334, 24.23], [9.882, 0.602, 19.407], [7.663, 3.742, 20.943], [9.76, 9.143, 20.458], [7.465, 4.065, 16.102], [7.16, 7.376, 23.402], [1.596, 3.642, 22.619], [5.456, 7.398, 24.621], [0.176, 3.566, 24.208], [3.145, 9.113, 19.122], [9.068, 1.484, 12.692], [6.332, 3.984, 19.273], [4.459, 3.009, 18.394], [1.608, 0.356, 18.954], [8.547, 1.356, 21.868], [0.458, 8.597, 18.534], [9.752, 9.156, 24.023], [0.258, 7.447, 20.958], [2.004, 7.282, 19.538], [7.87, 1.21, 16.305], [9.159, 2.268, 20.213], [8.218, 8.134, 24.795], [8.505, 6.259, 22.257], [9.368, 5.185, 23.782], [5.885, 2.032, 22.795], [3.932, 5.811, 17.076], [2.909, 2.192, 23.146], [5.088, 5.473, 22.373], [7.733, 5.512, 19.218], [2.524, 5.098, 23.625], [3.173, 0.075, 24.387], [8.677, 9.089, 22.313], [6.58, 3.954, 22.64], [5.724, 8.036, 19.708], [3.39, 1.08, 20.234], [2.433, 3.661, 20.724], [10.451, 6.845, 24.268], [4.368, 9.012, 23.858], [6.622, 5.419, 14.688], [4.874, 9.605, 20.516], [4.825, 3.733, 24.702], [5.686, 0.093, 24.348], [8.213, 3.373, 23.686], [6.348, 0.297, 20.752], [5.846, 9.693, 15.338], [9.386, 5.863, 20.431], [2.629, 7.43, 17.244], [9.579, 1.878, 23.565], [7.661, 9.107, 17.349], [0.4, 0.428, 24.175], [3.594, 9.672, 22.077], [3.858, 9.042, 17.155], [7.022, 0.193, 22.722], [1.055, 4.323, 18.095], [2.741, 6.944, 21.247], [3.071, 7.426, 24.084], [1.882, 0.296, 22.654], [5.562, 10.411, 17.9], [1.488, 6.903, 22.876], [5.993, 8.847, 22.455], [0.463, 1.993, 21.973], [0.194, 5.133, 22.122], [1.03, 8.872, 22.991], [4.741, 2.186, 15.809], [9.282, 10.3, 12.996], [0.636, 5.703, 16.473], [2.674, 4.011, 16.613], [3.96, 0.112, 11.986], [2.103, 1.473, 15.349], [10.278, 2.739, 14.624], [9.496, 9.1, 11.759], [5.216, 7.603, 17.028], [8.796, 4.661, 13.616], [6.969, 7.353, 14.627], [1.823, 2.38, 18.46], [8.764, 6.933, 17.033], [0.298, 8.463, 15.775], [3.216, 2.198, 16.585], [9.889, 3.167, 17.124], [3.233, 0.558, 17.528], [0.253, 6.151, 18.826], [1.211, 10.193, 15.497], [9.769, 3.152, 13.203], [5.088, 3.368, 20.753], [2.714, 9.44, 15.467], [2.663, 5.441, 18.746], [10.484, 7.274, 17.092], [6.762, 10.331, 16.758], [2.988, 2.669, 12.311], [8.515, 7.81, 19.704], [0.708, 0.138, 17.002], [3.659, 2.76, 19.964], [8.303, 2.808, 16.883]]}, "run_times": ["melt and quench of 2 cells with the learned potential PET-MAD, 64 runs (173 atoms): 3,516 to 6,441 s each on 4 vCPUs (AMD EPYC).", "r²SCAN relaxation, 128 runs (173 atoms): 107 to 1,546 s each on 16 vCPUs (AMD EPYC, Intel Xeon).", "HSE06 single point, 4 runs (173 atoms): 647 to 3,188 s each on 16 vCPUs (AMD EPYC, Intel Xeon)."]}